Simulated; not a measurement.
{"formula": "MgInTiS4", "space_group": "Imma", "property": "magnetic ground state among collinear orders", "method": {"name": "r²SCAN", "program": "dft", "known_error": "On insulators without a U in our tests, it told rightly whether a magnet has a net moment or is an antiferromagnet in 124 of 135, missed measured ordered moments by 0.4 μB on average, and gave an order to 9 of 22 that really have none. Its competing phases and elements may have used any of our builds. Put on one zero, their energies agreed within 0.13 meV per atom in nine of ten, but about one magnetic run in fifty ended in another state."}, "notes": ["The moments are spins alone, and a site's is that within a sphere whose radius is about 0.4 of its atom's shortest bond."], "caution": "Some of these results are doubtful; see the notes after them.", "structure": {"cell": {"a": 7.332, "b": 7.536, "c": 10.797}, "sites": [["Mg", "4e", 0, 0.25, 0.6259], ["In", "4a", 0, 0, 0], ["Ti", "4c", 0.25, 0.25, 0.25], ["S", "8h", 0, 0.0204, 0.2463], ["S", "8i", 0.2427, 0.25, 0.0171]], "relaxed_in": "r²SCAN", "starting_structure": "a calculated one from the Materials Project"}, "values": {"magnetic_order": "antiferromagnetic", "kind_of_order_is_decided_in_this_method": true, "net_moment_μB_per_formula_unit": 0.0, "site_moments_μB": {"Ti": [0.76, -0.76]}, "list_of_orders": [{"order": "the ground state's order (spins opposed in all of the Ti–Ti pairs at 3.67 Å and all at 6.58 Å)", "energy_meV_per_magnetic_atom": -16.1}, {"order": "spins opposed in all of the Ti–Ti pairs at 3.67 Å and half at 6.58 Å", "energy_meV_per_magnetic_atom": -13.7}, {"order": "spins opposed in all of the Ti–Ti pairs at 3.67 Å and none at 6.58 Å", "energy_meV_per_magnetic_atom": -11.4}, {"order": "spins opposed in half of the Ti–Ti pairs at 3.67 Å and half at 6.58 Å", "energy_meV_per_magnetic_atom": -5.2}, {"order": "parallel spins", "energy_meV_per_magnetic_atom": 0}]}, "ground_state": {"method": "r²SCAN", "program": "dft", "energy_above_hull_meV_per_atom": 55}, "notes_on_the_results": {"notes": ["By their coarse meshes of k-points, the list's energies can be several meV off.", "Spins are opposed in all of the Ti–Ti pairs at 3.67 Å. The spins form alternating (101) layers, 3.0 Å apart.", "This is the lowest state found from eight collinear starts. The list's distances and energies, per Ti, are from rougher runs with fewer k-points, on the structure relaxed from parallel spins. With the full k-points, and relaxed only where that promised a gain, this state lies 16.4 meV per Ti below parallel spins. Relaxing this order promised next to no gain, so its structure is the one to which the parallel start relaxed. The list leaves out further states, from −0.4 up.", "Calculated moments can open a gap as narrow as this crystal's in one that is really a metal, as r²SCAN's do in TaSe₂, though a real gap may also be wider."]}}